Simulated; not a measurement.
{"formula": "SrLaI4", "space_group": "C2/c", "property": "surface energy and work function", "of": {"face": "(1 1 0)", "termination": "SrI, with I at 0.47 Å beneath it as cut"}, "method": {"name": "r²SCAN+rVV10 on a slab", "program": "dft", "known_error": "In our r²SCAN tests, work functions were 0.2 eV too low on average and up to 0.7 (37 faces of 16 crystals), and five elements' mean surface energies within 21% of measurement; compounds' are untested."}, "notes": ["The surface stress is rough: in our test on one face of a metal, it went from 0.8 to 1.9 N/m with the mesh and the thickness.", "The cut breaks 9.4 Sr–I (3.33 to 3.52 Å) bonds per nm², for the two new faces together.", "The slab is bare and stoichiometric. A learned potential (PET-OMat) chose its cut and starting positions, from which r²SCAN+rVV10 relaxed it. A reconstruction may have been missed, and no other thickness was tried.", "The values leave out spin–orbit coupling."], "caution": "Some of these results are doubtful; see the notes after them.", "structure": {"cell": {"a": 10.236, "b": 14.862, "c": 7.437, "beta": 124.59}, "sites": [["Sr", "4e", 0, 0.1357, 0.25], ["La", "4e", 0, 0.5001, 0.25], ["I", "8f", 0.1234, 0.321, 0.5925], ["I", "8f", 0.1936, 0.0626, 0.7631]], "relaxed_in": "r²SCAN+rVV10", "starting_structure": "a measured one from the Crystallography Open Database", "slab": {"atoms": 24, "thickness_A": 14.7, "surface_cell": {"a": 7.44, "b": 9.02, "gamma": 71.2}}}, "values": {"surface_energy_J_per_m2": 0.3, "work_function_eV": 2.31, "tensile_surface_stress_averaged_over_directions_N_per_m": 0.2, "outer_atoms_move_out_from_slab_middle_A": {"Sr": -0.56, "I": 0.08}}, "ground_state": {"method": "r²SCAN+rVV10", "program": "dft", "energy_above_hull_meV_per_atom": 0, "magnetic_order": "none"}, "notes_on_the_results": {"notes": ["The atoms of so soft a crystal can stay where the learned potential left them, with forces under the limit, so the outer atoms' moves are unsure.", "The remaining notes are on the crystal's structure and ground state.", "The ground state's bands, in r²SCAN+rVV10, touch or overlap only slightly, and that functional can close a real gap."]}, "run_times": {"this_property": ["The learned potential PET-OMat, first guess at the structure, which DFT may not use (12 atoms): 11 s on 4 vCPUs (AMD EPYC).", "The learned potential PET-OMat, screening and relaxations of candidate slabs, 3 runs (at most 128 atoms): from 34 s (1 face) to 5.5 min (15 faces) on 16 vCPUs, summing to 7.1 min.", "r²SCAN+rVV10 relaxation in a fixed cell, 4 runs (24 atoms, cell with vacuum): from 45 s (20 k-points, 4 steps) to 64 s (20 k-points, 6 steps) on 16 vCPUs (AMD EPYC), summing to 3.6 min.", "r²SCAN+rVV10 single point, 7 runs: from 49 s (12 atoms, 432 k-points) to 74 s (24 atoms, 48 k-points, cell with vacuum) on 16 vCPUs (AMD EPYC), summing to 6.8 min.", "r²SCAN+rVV10 single point with band energies, 2 runs (24 atoms, 42 k-points, bands at 17 k-points, cell with vacuum): 70 s to 1.7 min each on 16 vCPUs (AMD EPYC).", "Together these used 5.4 vCPU-hours.", "These runs were for 4 cuts of its faces together."]}}